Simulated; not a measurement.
{"formula": "UNCl", "space_group": "P4/nmm", "property": "a calculation that gave no result", "of": {"calculation": "the electrons' response", "settings": {"functional": "hse06"}}, "method": {"name": "the electrons' response in HSE06, for the crystal as relaxed in r²SCAN", "program": "dft"}, "notes": ["The remaining notes are on the crystal's structure and ground state.", "A partly filled 5f shell has several states in r²SCAN, and a calculation can end in one that is up to 0.1 eV per atom above the lowest, with another gap and another ranking of the magnetic orders. In our tests against measurement, r²SCAN bound U₂N₃ too strongly, by 0.12 to 0.15 eV per atom, though it had UN's formation energy right.", "The ground state's moments on uranium are the spins alone, without the orbital moments that spin–orbit coupling brings. The real moments on uranium, and their order, may be quite different, or they may vanish.", "r²SCAN puts the filled 5f levels of uranium too high and the empty ones too low, so the real gap may be much wider than r²SCAN's, as it was by 1.5 to 2 eV in our tests of three dioxides.", "r²SCAN can choose the wrong magnetic order, or give one to a crystal that really has none."], "caution": "The crystal's structure or ground state is in some doubt; see the notes after the results.", "structure": {"origin_choice": 2, "cell": {"a": 3.971, "c": 6.904}, "sites": [["U", "2c", 0.25, 0.25, 0.165], ["N", "2a", 0.75, 0.25, 0], ["Cl", "2c", 0.25, 0.25, 0.628]], "relaxed_in": "r²SCAN", "starting_structure": "a measured one from the Crystallography Open Database"}, "ground_state": {"method": "r²SCAN", "program": "dft", "energy_above_hull_meV_per_atom": 0, "magnetic_order": "antiferromagnetic", "kind_of_order_is_decided_in_this_method": false}, "notes_on_the_results": {"notes": ["The hybrid's run starts from a semilocal one with whole bands filled, and that did not reach self-consistency, as can happen where it has no gap.", "The remaining notes are on the crystal's structure and ground state.", "The magnetic order is undecided, since a start with parallel spins from this structure ends lower.", "Relaxed from the crystal's structure, a start with parallel spins ends as low or lower, so the magnetic order is in doubt."]}, "run_times": {"this_calculation": ["HSE06 single point (12 atoms, 32 k-points, spin-polarised): 5.3 min on 16 vCPUs (Intel Xeon).", "HSE06 DFPT permittivity and Born charges with their ground state, with its SCF unconverged, 2 runs (12 atoms, 32 k-points, spin-polarised): 84 s to 1.7 min each on 32 vCPUs (Intel Xeon).", "Together these used 3.1 vCPU-hours."]}}